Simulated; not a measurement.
{"formula": "RbSO3F", "space_group": "Pnma", "property": "Bader charges", "method": {"name": "r²SCAN, with Bader's analysis of the density", "program": "our DFT code", "known_error": "In our tests on over 100 crystals, our DFT code's and VASP's mean charges of an element differed by 0.01 e in the median, and by about 0.3 e at most, in perchlorates, where our DFT code's match a calculation with all the electrons."}, "notes": ["A Bader charge is not an oxidation state: in a salt it's usually smaller, and in an alloy it also counts how the atoms share the space.", "Our own script averages the atoms' charges, and gives any maximum of the density on a bond between two like atoms of a non-metal or metalloid to those atoms.", "The remaining notes are on the crystal's structure and ground state.", "The gap in r²SCAN is typically 20 to 30% too narrow, by our tests."], "values": {"mean_charges_e": {"Rb": 0.93, "S": 4.02, "O": -1.41, "F": -0.73}, "mean_basin_volumes_Å3": {"Rb": 25.9, "S": 3.9, "O": 18.2, "F": 15.8}}, "structure": {"cell": {"a": 8.881, "b": 6.045, "c": 7.5}, "sites": [["Rb", "4c", 0.179, 0.25, 0.1636], ["S", "4c", 0.0579, 0.25, 0.7038], ["O", "4c", 0.4295, 0.25, 0.9128], ["O", "8d", 0.0826, 0.0488, 0.8039], ["F", "4c", 0.1996, 0.25, 0.5665]], "relaxed_in": "r²SCAN", "starting_structure": "a calculated one from the Materials Project"}, "ground_state": {"method": "r²SCAN", "program": "our DFT code", "energy_above_hull_meV_per_atom": 0, "magnetic_order": "none"}, "run_times": {"this_property": ["Our DFT code, r²SCAN single point with Bader charges (24 atoms, 120 k-points): 20 s on 16 vCPUs (Intel Xeon)."]}}